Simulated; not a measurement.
{"formula": "Ni5Cu3", "space_group": "Cmmm", "property": "plasma frequency and Fermi velocity", "method": {"name": "r²SCAN", "program": "The DFT code and BoltzTraP2 26.3.1", "known_error": "In our tests on 28 metals, its plasma frequencies missed the measured ones by 13% in the median and were mostly too high, most of all in the magnets Fe and FeSn, at 1.7 and 2.6 times the measured."}, "notes": ["BoltzTraP2 interpolated the bands from 2477 irreducible k-points. The sums over the Fermi surface are at 300 K, without spin–orbit coupling. The plasma frequency is Drude's, unscreened. All electrons are taken to have one mean free path λ, which isn't calculated. Correlations that make electrons heavier are left out.", "These are the figures of the magnetic order that is given, and can change much with that order.", "The remaining notes are on the crystal's structure and ground state.", "r²SCAN can give a metal moments that are too large, or that the real one lacks, and can choose the wrong order."], "caution": "The crystal's structure or ground state is in some doubt; see the notes after the results.", "values": {"plasma_frequency_eV": 5.84, "rms_fermi_velocity_1e5_m_per_s": 4.32, "resistivity_times_mean_free_path_1e-16_ohm_m2": 8.06, "lowest_plasma_frequency_eV": 5.76, "highest_plasma_frequency_eV": 5.96, "resistivity_times_mean_free_path_along_best_axis_1e-16_ohm_m2": 7.49, "resistivity_times_mean_free_path_along_worst_axis_1e-16_ohm_m2": 8.54, "spin_polarisation_of_current_percent": 55}, "structure": {"cell": {"a": 7.028, "b": 7.037, "c": 3.496}, "sites": [["Ni", "2a", 0, 0, 0], ["Ni", "4e", 0.25, 0.25, 0], ["Ni", "4j", 0, 0.2445, 0.5], ["Cu", "2b", 0.5, 0, 0], ["Cu", "4h", 0.2518, 0, 0.5]], "relaxed_in": "r²SCAN", "starting_structure": "a calculated one from the Alexandria database"}, "ground_state": {"method": "r²SCAN", "program": "dft", "energy_above_hull_meV_per_atom": 63, "magnetic_order": "ferromagnetic"}, "notes_on_the_results": {"notes": ["The plasma frequency is 5.96 eV along a, 5.79 along b and 5.76 along c, with a root mean square of 5.84.", "The resistivity times λ is 7.49 × 10⁻¹⁶ Ω m² along a, 8.20 along c and 8.54 along b, with a harmonic mean of 8.06.", "The mean plasma frequency is 5.15 eV for the majority spin and 2.76 eV for the minority spin, which add in squares. In these sums the two spins have 0.17 and 0.59 states per eV and atom, with root-mean-square velocities of 8.07 and 2.32 × 10⁵ m/s. With one relaxation time, the current's spin polarisation is 55%, in favour of the majority spin.", "The remaining notes are on the crystal's structure and ground state.", "Another structure of this formula, one from Alexandria in space group R-3m, lies 14 meV per atom below the crystal."]}, "run_times": {"this_property": ["r²SCAN single point with band energies, 13 runs (8 atoms, 1,008 k-points, spin-polarised): from 14 s (bands at 374 k-points) to 61 s (bands at 413 k-points) on 16 vCPUs, summing to 7.6 min.", "BoltzTraP2, band interpolation and Boltzmann transport, 4 runs (8 atoms, 18 bands): from 36 s (931 irreducible k-points) to 68 s (2,477 irreducible k-points) on 4 vCPUs (Intel Xeon), summing to 3.1 min.", "Together these used 2.2 vCPU-hours."]}}